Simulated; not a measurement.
{"formula": "Sr2PbMnO6", "space_group": "P2_1/c", "property": "refractive index and optical absorption", "method": {"name": "r²SCAN+U by independent particles, moved to HSE06's gap, without excitons, local fields, phonons or spin–orbit coupling", "program": "dft", "known_error": "We have no test on magnets, and in our tests on 54 other crystals with direct gaps over 1.2 eV, it missed the refractive index measured below the gap by 3% on average."}, "notes": ["In a magnet one shift for all transitions is crude, and those within an ion's own shell, which colour many such crystals, are missing. If p, d or f levels of Pb form a band edge, spin–orbit coupling mixes them, which can brighten a weak or forbidden transition, though not one that parity forbids, and can shrink the spread between polarisations.", "The onsets share the error of HSE06's gap. In our tests on 44 magnetic insulators of 3d metals, HSE06 missed the measured gap, mostly an edge of absorption, by 0.7 eV on average, and was usually too wide.", "The remaining notes are on the crystal's structure and ground state.", "In our tests on oxides, the gap in r²SCAN with a U missed measured ones by 0.5 eV on average, and was about as often too wide as too narrow.", "r²SCAN+U can choose the wrong magnetic order, or give one to a crystal that really has none."], "caution": "Some of these results are doubtful; see the notes after them.", "values": {"refractive_index_at_long_wavelengths": 2.45, "electronic_permittivity": 6.02, "refractive_index_at_589_nm": 2.84, "refractive_index_at_589_nm_by_polarisation": {"perpendicular to the ab plane": 2.82, "along a": 2.85, "along b": 2.85}, "birefringence_at_long_wavelengths": 0.018, "birefringence_at_589_nm": 0.022, "abbe_number": null, "onset_of_direct_absorption_at_1_per_μm_eV": 2.2, "onset_above_band_gap_eV": 0.56, "onset_of_direct_absorption_at_10_per_μm_eV": 2.49, "direct_absorption_at_589_nm_per_μm": 0.6, "efficiency_of_an_ideal_solar_cell_0.5_μm_thick_by_direct_absorption_percent": 14.4}, "structure": {"cell": {"a": 5.677, "b": 5.657, "c": 9.78, "beta": 125.17}, "sites": [["Sr", "4e", 0.257, 0.028, 0.7512], ["Pb", "2a", 0, 0, 0], ["Mn", "2d", 0.5, 0, 0.5], ["O", "4e", 0.1968, 0.0117, 0.2652], ["O", "4e", 0.2704, 0.7051, 0.036], ["O", "4e", 0.3342, 0.2325, 0.0367]], "relaxed_in": "r²SCAN+U (U = 1.7 eV on Mn)", "starting_structure": "a calculated one from the Alexandria database"}, "ground_state": {"method": "r²SCAN+U", "program": "dft", "energy_above_hull_meV_per_atom": 50, "magnetic_order": "ferromagnetic"}, "notes_on_the_results": {"notes": ["Every transition is moved up by 0.81 eV, which makes the least direct gap 1.88 eV, as in HSE06. The band gap in HSE06 is 1.63 eV, and without phonons nothing is absorbed between the two.", "The transition across r²SCAN+U's least direct gap, at Γ, is forbidden or nearly so: its Kane energy 2|p|²/m is under 0.01 eV. The first transition at that point whose mean Kane energy is 1 eV or more lies 2.08 eV higher.", "Direct absorption that is under 1 per μm, but can still matter in a thick piece, begins at the least direct gap of 1.88 eV.", "Some polarisation reaches 1 per μm at 2.16 eV, and at 2.26 eV all of them do, a spread of 0.09 eV. The first polarisation lies along b and the last at 49° from a, 90° apart.", "Up to 9 eV, the mean ε₂, smoothed by 0.1 eV, has peaks of 5.0 at 3.0 eV, 5.9 at 4.0 eV, 5.2 at 5.7 eV and 2.2 at 7.6 eV.", "Light of 589 nm lies above the direct gap, so the index there is the real part of a complex one, which we haven't tested and which can change fast with the wavelength. The mean index rises by 0.4798 from 656 to 486 nm, for an Abbe number of 3.8, which doesn't count, since the crystal absorbs at or near those wavelengths.", "Sunlight (AM1.5G) offers 24.5 mA/cm² above the band gap of 1.63 eV, of which a film 500 nm thick on a mirror, with no reflection at its front, absorbs 11.9 by direct transitions. With only the radiative loss of a perfect absorber with that gap, a film's efficiency would be 14.4%."]}, "run_times": {"this_property": ["HSE06 single point with band energies (20 atoms, 36 k-points, bands at 7 k-points, spin-polarised): 82 s on 16 vCPUs (Intel Xeon).", "r²SCAN+U single point with independent-particle optics (20 atoms, 160 k-points, 80-point k-mesh for the optics, 175 bands, k·p interpolation between the k-points, spin-polarised): 3.9 min on 16 vCPUs (Intel Xeon).", "r²SCAN+U single point with independent-particle optics (20 atoms, 160 k-points, 1 k-point for the optics, 56 empty bands, spin-polarised): 88 s on 16 vCPUs (Intel Xeon).", "Together these used 1.8 vCPU-hours."]}}